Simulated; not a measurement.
{"formula": "C14H19N7", "space_group": "P-1", "property": "spin–orbit splittings at the band edges", "method": {"name": "r²SCAN with spin–orbit coupling", "program": "dft", "known_error": "In our tests on 11 semiconductors with no atom heavier than tellurium, r²SCAN's split-off energies were typically 5% under the measured ones (in Carrier and Wei, arXiv:cond-mat/0403409), while its gaps are usually too narrow, and its spin splittings have had only one test against measurement (Sakano et al., arXiv:1205.3005)."}, "notes": ["The bands, and so the gap, were made self-consistent with spin–orbit coupling, with no atom moved.", "The crystal has an inversion, which with time reversal keeps every level twofold, so no band's spins are split.", "Coordinates of k are in the reciprocal axes of the conventional cell.", "The remaining notes are on the crystal's structure and ground state.", "In a crystal of molecules, the gap in r²SCAN+rVV10 was typically 35 to 45% narrower than by G₀W₀ in our tests."], "values": {"r²SCAN_gap_without_the_coupling_eV": 4.47, "r²SCAN_gap_with_the_coupling_eV": 4.47, "valence_top_at": "zone-boundary point k = (0.5, 0, 0)", "conduction_bottom_at": "zone-boundary point k = (0.5, 0, 0.5)", "valence_spin_splitting_meV": 0, "valence_spin_splitting_coefficient_α_eV_Å": 0, "conduction_spin_splitting_meV": 0, "conduction_spin_splitting_coefficient_α_eV_Å": 0}, "structure": {"cell": {"a": 8.594, "b": 9.251, "c": 10.009, "alpha": 80.11, "beta": 66.04, "gamma": 87.67}, "sites": [["C", "2i", 0.0346, 0.454, 0.2189], ["C", "2i", 0.0842, 0.8552, 0.1107], ["C", "2i", 0.0887, 0.8044, 0.9872], ["C", "2i", 0.1617, 0.7514, 0.4314], ["C", "2i", 0.1824, 0.7235, 0.5783], ["C", "2i", 0.2019, 0.4419, 0.1221], ["C", "2i", 0.2367, 0.2932, 0.1527], ["C", "2i", 0.2626, 0.7892, 0.9021], ["C", "2i", 0.2874, 0.2997, 0.4726], ["C", "2i", 0.3097, 0.9159, 0.1971], ["C", "2i", 0.3186, 0.1489, 0.4828], ["C", "2i", 0.353, 0.1139, 0.6077], ["C", "2i", 0.3737, 0.2597, 0.79], ["C", "2i", 0.4423, 0.6896, 0.257], ["H", "2i", -0.0173, 0.784, 0.9608], ["H", "2i", 0.0198, 0.1139, 0.7943], ["H", "2i", 0.0488, 0.4544, 0.7609], ["H", "2i", 0.0672, 0.8357, 0.4382], ["H", "2i", 0.1105, 0.6513, 0.4158], ["H", "2i", 0.2305, 0.8243, 0.5932], ["H", "2i", 0.2222, 0.9982, 0.2492], ["H", "2i", 0.2539, 0.3704, 0.3911], ["H", "2i", 0.2699, 0.6353, 0.5808], ["H", "2i", 0.285, 0.5285, 0.0413], ["H", "2i", 0.2875, 0.3421, 0.8436], ["H", "2i", 0.315, 0.0759, 0.411], ["H", "2i", 0.3233, 0.7512, 0.7969], ["H", "2i", 0.3549, 0.2381, 0.1039], ["H", "2i", 0.3424, 0.1564, 0.8685], ["H", "2i", 0.3847, 0.0123, 0.6607], ["H", "2i", 0.4142, 0.5958, 0.3469], ["H", "2i", 0.4342, 0.9689, 0.1276], ["H", "2i", 0.4303, 0.6506, 0.1638], ["N", "2i", 0.0204, 0.6815, 0.7016], ["N", "2i", 0.1012, 0.2185, 0.2601], ["N", "2i", 0.2474, 0.8675, 0.0948], ["N", "2i", 0.3013, 0.3542, 0.5825], ["N", "2i", 0.3226, 0.8041, 0.3103], ["N", "2i", 0.3398, 0.2384, 0.6643], ["N", "2i", 0.359, 0.8276, 0.9673]], "relaxed_in": "r²SCAN+rVV10", "starting_structure": "a measured one from the Crystallography Open Database"}, "ground_state": {"method": "r²SCAN+rVV10", "program": "dft", "energy_above_hull_meV_per_atom": 235, "magnetic_order": "none"}, "notes_on_the_results": {"notes": ["Without the coupling, neither edge is a threefold level that lies clear of the other bands, so no split-off energy is given."]}, "run_times": {"this_property": ["r²SCAN single point, 2 runs (80 atoms): 8 s (18 k-points) and 39 s (64 k-points) on 16 vCPUs (Intel Xeon).", "r²SCAN single point with band energies, 3 runs (80 atoms, 18 k-points): from 24 s (bands at 30 k-points) to 46 s (bands at 68 k-points) on 16 vCPUs (Intel Xeon), summing to 1.7 min.", "r²SCAN+SOC single point with band energies (80 atoms, 18 k-points, with a search for the band edges over many further k-points): 36 s on 16 vCPUs (Intel Xeon).", "Together these used 50 vCPU-minutes."]}}